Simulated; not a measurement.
{"formula": "Cu4SnP10", "space_group": "R3m", "property": "point defect", "of": {"defect": "Se on P's site", "site": ["P", "9b", 0.1631, 0.8369, 0.832]}, "method": {"name": "HSE06 supercell at one k-point, with the atoms held where r²SCAN left them after a search in PBEsol, and corrected for its size", "program": "VASP 6.6.1, with our DFT code for the band gap and the permittivities, and pydefect 0.10.1 for the correction", "known_error": "Twenty donors' levels were 0.13 eV from measured ones on average, but the eight deeper than 0.1 eV were 0.3 off and the worst 1.2."}, "notes": ["Only the nearest neighbours are listed, so longer bonds may be left out.", "A shallow level's depth isn't the hybrid's own, since the model takes its mass and permittivity from the study in r²SCAN."], "caution": "Some of these results are doubtful; see the notes after them.", "values": {"host_band_gap_eV": 1.04, "stable_charges": [1, 0], "transition_levels": [{"charges": "+1/0", "above_valence_band_eV": 1.03, "below_conduction_band_eV": 0.01, "kind": "shallow donor"}]}, "structure": {"cell": {"a": 7.276, "c": 17.762}, "sites": [["Cu", "3a", 0, 0, 0], ["Cu", "9b", 0.1632, 0.8368, 0.2067], ["Sn", "3a", 0, 0, 0.4279], ["P", "3a", 0, 0, 0.873], ["P", "9b", 0.1631, 0.8369, 0.832], ["P", "9b", 0.1647, 0.8353, 0.7092], ["P", "9b", 0.1713, 0.8287, 0.3326]], "relaxed_in": "r²SCAN", "starting_structure": "a calculated one from the Materials Project"}, "ground_state": {"method": "r²SCAN", "program": "our DFT code", "energy_above_hull_meV_per_atom": 0, "magnetic_order": "none"}, "notes_on_the_results": {"notes": ["Charges from +1 to −1 were calculated, in a supercell of 60 atoms whose images lie 10.3 Å apart. There, at one mean-value k-point, away from Γ, VASP relaxed 13 defect structures with PBEsol, and then, with r²SCAN, the best at each charge that the defect held. A relaxation stops, often at its first step in the second functional, once it is predicted to gain under 4 meV more in the first or 8 meV in the second, and that gain is counted. One that runs out of steps may have up to 50 meV left. The size correction (after Kumagai and Oba) uses a static permittivity of 15.1 to 16.4 by axis. Of three sites it is on the one that is lowest at a charge of +1, by 0.03 and 0.52 eV in PBEsol. Its other charges were started only there, and on another site its levels may differ. Of the four sites that P has, only three were calculated.", "VASP then ran HSE06 on two of the defect's structures and on the perfect cell, with the atoms held. Those are the states that were stable in r²SCAN or might become so, and the hybrid hasn't tested any other charge. The valence-band top is the perfect cell's highest level, moved by r²SCAN's step from its k-point to the true top, and the gap of 1.0 eV is HSE06's by our DFT code. These values leave out spin–orbit coupling, which hardly changes the ground state's gap.", "As the Fermi level rises through the gap, the defect's charge goes from +1 to 0. (+1/0) is shallow: no deeper state of its electron was found, and a hydrogen-like model with a calculated band mass of 0.22 free-electron masses binds it by roughly 0.012 eV. No negative state was found to be stable in the gap.", "Counting from the valence-band top, the study from r²SCAN's energies, in the same gap, has (+1/0) shallow, about 0.012 eV from the conduction-band bottom by a hydrogen-like model.", "At a charge of +1, it has 2 P at 2.32 Å and 2 Cu at 2.41 Å, where P had 2 P at 2.18 Å and 2 Cu at 2.23 Å.", "In HSE06 some of the charge is in a band at a charge of 0, so that state is left out.", "These further numbers aren't settled. A state at a charge of 0 isn't counted, since some of the charge is in a band. If it is counted, then by HSE06's own states, at +1 and 0, (+1/0) lies 0.31 eV inside the conduction band. The energy of so spread an electron depends on the cell. At its one k-point, the perfect crystal's lowest empty level lies 0.63 eV above the conduction-band bottom, and the electron gains up to 0.12 eV by exchange with itself.", "The remaining notes are on the crystal's structure and ground state.", "At its size, the gap in r²SCAN is typically 20 to 40% too narrow, by our tests, and can be under half the real one."]}, "run_times": {"this_property": ["Our DFT code, r²SCAN single point (15 atoms, 50 k-points): 9 s on 4 vCPUs (Intel Xeon Platinum 8488C).", "Our DFT code, HSE06 single point with band energies (15 atoms, 4×4×4 k-mesh, bands at 2 k-points): 75 s on 16 vCPUs (AMD EPYC).", "Our DFT code, r²SCAN single point with band energies (15 atoms, 4×4×4 k-mesh, bands at 4 k-points): 8 s on 4 vCPUs (AMD EPYC).", "Our DFT code, r²SCAN DFPT Γ-point phonons, permittivity and Born charges with their ground state (15 atoms, 108 k-points, 6×6×6 k-mesh for the density and further k-points of its own for the field's response): 2.6 min on 16 vCPUs (AMD EPYC).", "pydefect, finite-size charge corrections, 14 runs: 2 to 3 s each on 4 vCPUs (AMD EPYC), summing to 35 s.", "Its runs, timed or not, include those on the perfect crystal, and the semilocal search for the defect's structures."]}}